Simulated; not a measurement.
{"formula": "VMn3P4", "space_group": "Pm", "property": "orbital make-up of the electronic states", "method": {"name": "r²SCAN, with Löwdin's projections of the states", "program": "our DFT code", "known_error": "In our tests on 61 crystals, our DFT code and VASP agreed within 0.05 eV on a centre and 1 point on a share nine times in ten, but another choice of orbitals often changes a share by 10 to 60% of itself, and typically moves a centre by 0.1 eV, or by 0.3 for an early metal's d and 0.7 for a metal's p."}, "notes": ["Our DFT code projects the states on free atoms' orbitals, made orthogonal by Löwdin's method, and our own script averages over energy, so counts and shares are approximate.", "A shell's centre is the mean energy of the middle 80% of its filled states, over all its element's atoms, and its marks are the means around their 10% and 90% points. Its count includes its share of the bonds, so a formally empty shell has one too.", "Energies are from the Fermi level, and states are counted down to −12 eV, or −17 for V 3d and P 3p. A shell may have gaps between its marks, so its centre is a mean and needn't be a level. Weight in a distant band can pull a mark far out, and the centre too.", "Densities of states are of both spins, and are converged to about 5%, except beside narrow peaks and in dips. Those at the Fermi level are averaged over about 0.1 eV, so beside a steep edge they take in its tail.", "The rest of the states lies in shells that aren't named, such as most elements' outer s, or in no orbital, as between the atoms. Most metals' empty p shells aren't projected on, so their neighbours' counts and shares take in part of that weight.", "The remaining notes are on the crystal's structure and ground state.", "r²SCAN can give a metal moments that are too large, or that the real one lacks, and can choose the wrong order."], "values": {"filled_shells": {"V 3d": {"electrons_per_atom": 4.1, "centre_eV": -2.29, "lower_mark_eV": -6.2, "upper_mark_eV": -0.5}, "Mn 3d": {"electrons_per_atom": 5.8, "centre_eV": -2.86, "lower_mark_eV": -5.3, "upper_mark_eV": -0.8}, "P 3p": {"electrons_per_atom": 3.7, "centre_eV": -4.38, "lower_mark_eV": -7.0, "upper_mark_eV": -1.9}}, "states_at_the_fermi_level_per_eV_per_atom": 0.42, "mean_states_per_eV_per_atom_in_ranges_from_the_fermi_level": {"−1.5 to 0 eV": 0.58, "−0.3 to 0 eV": 0.44, "0 to 0.3 eV": 0.44, "0 to 1.5 eV": 0.65}, "shares_at_the_fermi_level_percent": {"Mn 3d": 55, "V 3d": 20, "P 3p": 17, "the rest": 9}, "states_at_the_fermi_level_per_eV_per_atom_of_its_element": {"V 3d": 0.67, "Mn 3d": 0.61, "P 3p": 0.14}}, "structure": {"cell": {"a": 5.401, "b": 3.283, "c": 6.008, "beta": 90.09}, "sites": [["V", "1a", 0, 0, 0], ["Mn", "1a", 0.4991, 0, 0.0904], ["Mn", "1b", 0.4895, 0.5, 0.5052], ["Mn", "1b", 0.9895, 0.5, 0.5897], ["P", "1a", 0.2003, 0, 0.3724], ["P", "1a", 0.6954, 0, 0.7177], ["P", "1b", 0.2944, 0.5, 0.872], ["P", "1b", 0.7845, 0.5, 0.2242]], "relaxed_in": "r²SCAN", "starting_structure": "a calculated one from the Materials Project"}, "ground_state": {"method": "r²SCAN", "program": "our DFT code", "energy_above_hull_meV_per_atom": 10, "magnetic_order": "antiferromagnetic"}, "notes_on_the_results": {"notes": ["Within 1.5 eV of the Fermi level the density of states, per eV and atom and averaged over about 0.1 eV, is highest (0.84) at +1.25 eV. Within 1.5 eV of the Fermi level it is lowest (0.40) at −0.05 eV."]}, "run_times": {"this_property": ["Our DFT code, r²SCAN single point with density of states (16 atoms, 231 k-points, 1,440-point k-mesh for the density of states, spin-polarised): 1.9 min on 16 vCPUs (AMD EPYC)."]}}